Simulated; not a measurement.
{"formula": "NaLuGeO4", "space_group": "Pnma", "property": "infrared spectrum", "method": {"name": "r²SCAN, from the harmonic vibrations at Γ and the Born charges", "program": "dft", "known_error": "In our tests of r²SCAN on 200 measured infrared and Raman lines of 41 crystals, half of the frequencies were within 1.6% and nine in ten within 7%, soft ones worst, but no intensity was compared with a measurement."}, "notes": ["By symmetry, the optical modes are 11Ag + 7B1g + 11B2g + 7B3g, seen in Raman spectra alone; 13B1u + 9B2u + 13B3u, seen in infrared spectra alone; and 10Au, seen in neither.", "Only a few kinds of bond are examined in naming a mode's motion, so it may also stretch others.", "The lines are at their harmonic, transverse frequencies. Stability away from Γ wasn't calculated. Intensities are areas, averaged over directions and for a mole of the formula as it's written. A relative one has the largest as 100, and is null where symmetry forbids the line. Brackets give the direction of the field that is absorbed. Only the main shares of the kinetic energy are given.", "The remaining notes are on the crystal's structure and ground state.", "The gap in r²SCAN is typically 20 to 30% too narrow, by our tests."], "values": {"infrared_active_lines": 35, "strongest_line_cm-1": 649, "its_intensity_km_per_mol": 521, "total_intensity_km_per_mol": 3895, "highest_polar_longitudinal_frequency_cm-1": 861, "lines": [{"frequency_cm-1": 62, "symmetry": "B3g", "relative_intensity": null, "raman_active": true, "kinetic_energy": "Lu 77%"}, {"frequency_cm-1": 69, "symmetry": "Ag", "relative_intensity": null, "raman_active": true, "kinetic_energy": "Lu 73%"}, {"frequency_cm-1": 84, "symmetry": "Au", "relative_intensity": null, "raman_active": false, "kinetic_energy": "Lu 37%, Na 35%, Ge 18%"}, {"frequency_cm-1": 104, "symmetry": "B1g", "relative_intensity": null, "raman_active": true, "kinetic_energy": "Lu 57%, Ge 32%"}, {"frequency_cm-1": 109, "symmetry": "B2u (∥ b)", "relative_intensity": 2, "raman_active": false, "kinetic_energy": "Na 79%"}, {"frequency_cm-1": 110, "symmetry": "Ag", "relative_intensity": null, "raman_active": true, "kinetic_energy": "Lu 73%, Ge 19%"}, {"frequency_cm-1": 110, "symmetry": "B2g", "relative_intensity": null, "raman_active": true, "kinetic_energy": "Lu 77%"}, {"frequency_cm-1": 116, "symmetry": "B3u (∥ a)", "relative_intensity": 0, "raman_active": false, "kinetic_energy": "Lu 40%, Ge 35%"}, {"frequency_cm-1": 123, "symmetry": "Au", "relative_intensity": null, "raman_active": false, "kinetic_energy": "Na 59%, Ge 20%, Lu 15%"}, {"frequency_cm-1": 124, "symmetry": "B1u (∥ c)", "relative_intensity": 0, "raman_active": false, "kinetic_energy": "Lu 86%"}, {"frequency_cm-1": 134, "symmetry": "B2g", "relative_intensity": null, "raman_active": true, "kinetic_energy": "Lu 69%, O 18%"}, {"frequency_cm-1": 138, "symmetry": "B3u (∥ a)", "relative_intensity": 0, "raman_active": false, "kinetic_energy": "Lu 51%, Na 21%"}, {"frequency_cm-1": 139, "symmetry": "Au", "relative_intensity": null, "raman_active": false, "kinetic_energy": "O 38%, Lu 27%, Na 19%"}, {"frequency_cm-1": 152, "symmetry": "B2u (∥ b)", "relative_intensity": 15, "raman_active": false, "kinetic_energy": "Lu 30%, Na 26%, Ge 24%"}, {"frequency_cm-1": 157, "symmetry": "B1u (∥ c)", "relative_intensity": 4, "raman_active": false, "kinetic_energy": "Lu 42%, Ge 25%, Na 19%"}, {"frequency_cm-1": 160, "symmetry": "B3g", "relative_intensity": null, "raman_active": true, "kinetic_energy": "O 64%, Ge 31%"}, {"frequency_cm-1": 167, "symmetry": "B3u (∥ a)", "relative_intensity": 9, "raman_active": false, "kinetic_energy": "Na 88%"}, {"frequency_cm-1": 168, "symmetry": "B1g", "relative_intensity": null, "raman_active": true, "kinetic_energy": "O 71%, Ge 21%", "motion": "turns GeO₄ groups"}, {"frequency_cm-1": 170, "symmetry": "B1u (∥ c)", "relative_intensity": 0, "raman_active": false, "kinetic_energy": "Na 96%"}, {"frequency_cm-1": 174, "symmetry": "B1g", "relative_intensity": null, "raman_active": true, "kinetic_energy": "O 58%, Lu 27%"}, {"frequency_cm-1": 177, "symmetry": "Ag", "relative_intensity": null, "raman_active": true, "kinetic_energy": "Ge 39%, O 36%, Lu 25%", "motion": "shifts GeO₄ groups"}, {"frequency_cm-1": 182, "symmetry": "B3g", "relative_intensity": null, "raman_active": true, "kinetic_energy": "O 60%, Ge 25%, Lu 15%"}, {"frequency_cm-1": 189, "symmetry": "B2g", "relative_intensity": null, "raman_active": true, "kinetic_energy": "Ge 54%, O 28%, Lu 18%", "motion": "shifts GeO₄ groups"}, {"frequency_cm-1": 200, "symmetry": "B1u (∥ c)", "relative_intensity": 0, "raman_active": false, "kinetic_energy": "Ge 63%, O 25%", "motion": "shifts GeO₄ groups"}, {"frequency_cm-1": 201, "symmetry": "Au", "relative_intensity": null, "raman_active": false, "kinetic_energy": "Na 56%, O 40%"}, {"frequency_cm-1": 202, "symmetry": "B2u (∥ b)", "relative_intensity": 0, "raman_active": false, "kinetic_energy": "Na 53%, O 36%"}, {"frequency_cm-1": 211, "symmetry": "B2u (∥ b)", "relative_intensity": 0, "raman_active": false, "kinetic_energy": "Na 56%, O 41%"}, {"frequency_cm-1": 213, "symmetry": "Ag", "relative_intensity": null, "raman_active": true, "kinetic_energy": "Ge 51%, O 26%, Lu 24%", "motion": "shifts GeO₄ groups"}, {"frequency_cm-1": 218, "symmetry": "Au", "relative_intensity": null, "raman_active": false, "kinetic_energy": "Na 59%, O 37%"}, {"frequency_cm-1": 225, "symmetry": "B2g", "relative_intensity": null, "raman_active": true, "kinetic_energy": "Ge 54%, Lu 24%, O 22%", "motion": "shifts GeO₄ groups"}, {"frequency_cm-1": 231, "symmetry": "B3u (∥ a)", "relative_intensity": 16, "raman_active": false, "kinetic_energy": "Lu 42%, Ge 25%, O 22%"}, {"frequency_cm-1": 246, "symmetry": "B1u (∥ c)", "relative_intensity": 26, "raman_active": false, "kinetic_energy": "Na 62%, O 24%"}, {"frequency_cm-1": 257, "symmetry": "B2u (∥ b)", "relative_intensity": 17, "raman_active": false, "kinetic_energy": "Na 67%, O 28%"}, {"frequency_cm-1": 259, "symmetry": "B3g", "relative_intensity": null, "raman_active": true, "kinetic_energy": "O 100%", "motion": "bends GeO₄ groups"}, {"frequency_cm-1": 260, "symmetry": "Au", "relative_intensity": null, "raman_active": false, "kinetic_energy": "Na 62%, O 24%"}, {"frequency_cm-1": 261, "symmetry": "B3u (∥ a)", "relative_intensity": 2, "raman_active": false, "kinetic_energy": "Na 63%, Ge 18%"}, {"frequency_cm-1": 276, "symmetry": "B3u (∥ a)", "relative_intensity": 15, "raman_active": false, "kinetic_energy": "Na 79%, O 19%"}, {"frequency_cm-1": 288, "symmetry": "B1u (∥ c)", "relative_intensity": 3, "raman_active": false, "kinetic_energy": "Na 88%"}, {"frequency_cm-1": 290, "symmetry": "B1g", "relative_intensity": null, "raman_active": true, "kinetic_energy": "O 98%", "motion": "bends GeO₄ groups"}, {"frequency_cm-1": 291, "symmetry": "B1u (∥ c)", "relative_intensity": 10, "raman_active": false, "kinetic_energy": "O 79%", "motion": "turns GeO₄ groups"}, {"frequency_cm-1": 297, "symmetry": "Ag", "relative_intensity": null, "raman_active": true, "kinetic_energy": "O 90%", "motion": "turns GeO₄ groups"}, {"frequency_cm-1": 300, "symmetry": "B2u (∥ b)", "relative_intensity": 23, "raman_active": false, "kinetic_energy": "O 91%", "motion": "bends GeO₄ groups"}, {"frequency_cm-1": 301, "symmetry": "B2g", "relative_intensity": null, "raman_active": true, "kinetic_energy": "O 94%", "motion": "turns GeO₄ groups"}, {"frequency_cm-1": 308, "symmetry": "B3u (∥ a)", "relative_intensity": 29, "raman_active": false, "kinetic_energy": "O 76%, Na 17%"}, {"frequency_cm-1": 315, "symmetry": "Au", "relative_intensity": null, "raman_active": false, "kinetic_energy": "O 77%, Ge 18%", "motion": "bends GeO₄ groups"}, {"frequency_cm-1": 321, "symmetry": "Au", "relative_intensity": null, "raman_active": false, "kinetic_energy": "O 84%"}, {"frequency_cm-1": 323, "symmetry": "B2u (∥ b)", "relative_intensity": 26, "raman_active": false, "kinetic_energy": "O 74%, Ge 19%", "motion": "bends GeO₄ groups"}, {"frequency_cm-1": 369, "symmetry": "B3g", "relative_intensity": null, "raman_active": true, "kinetic_energy": "O 93%", "motion": "stretches Lu–O"}, {"frequency_cm-1": 375, "symmetry": "Ag", "relative_intensity": null, "raman_active": true, "kinetic_energy": "O 94%", "motion": "bends GeO₄ groups"}, {"frequency_cm-1": 376, "symmetry": "B1g", "relative_intensity": null, "raman_active": true, "kinetic_energy": "O 82%", "motion": "stretches Lu–O"}, {"frequency_cm-1": 379, "symmetry": "B3u (∥ a)", "relative_intensity": 56, "raman_active": false, "kinetic_energy": "O 80%, Ge 17%", "motion": "bends GeO₄ groups"}, {"frequency_cm-1": 386, "symmetry": "B2g", "relative_intensity": null, "raman_active": true, "kinetic_energy": "O 93%", "motion": "bends GeO₄ groups"}, {"frequency_cm-1": 391, "symmetry": "B2u (∥ b)", "relative_intensity": 63, "raman_active": false, "kinetic_energy": "O 97%", "motion": "bends GeO₄ groups"}, {"frequency_cm-1": 402, "symmetry": "B1u (∥ c)", "relative_intensity": 28, "raman_active": false, "kinetic_energy": "O 86%", "motion": "bends GeO₄ groups"}, {"frequency_cm-1": 415, "symmetry": "Au", "relative_intensity": null, "raman_active": false, "kinetic_energy": "O 99%", "motion": "stretches Lu–O"}, {"frequency_cm-1": 415, "symmetry": "B3g", "relative_intensity": null, "raman_active": true, "kinetic_energy": "O 88%", "motion": "bends GeO₄ groups"}, {"frequency_cm-1": 416, "symmetry": "Ag", "relative_intensity": null, "raman_active": true, "kinetic_energy": "O 82%, Ge 17%", "motion": "bends GeO₄ groups"}, {"frequency_cm-1": 426, "symmetry": "B3u (∥ a)", "relative_intensity": 2, "raman_active": false, "kinetic_energy": "O 80%, Ge 17%", "motion": "bends GeO₄ groups"}, {"frequency_cm-1": 428, "symmetry": "B1u (∥ c)", "relative_intensity": 0, "raman_active": false, "kinetic_energy": "O 89%", "motion": "bends GeO₄ groups"}, {"frequency_cm-1": 432, "symmetry": "B1g", "relative_intensity": null, "raman_active": true, "kinetic_energy": "O 97%", "motion": "bends GeO₄ groups"}, {"frequency_cm-1": 450, "symmetry": "B2g", "relative_intensity": null, "raman_active": true, "kinetic_energy": "O 81%", "motion": "bends GeO₄ groups"}, {"frequency_cm-1": 465, "symmetry": "B1u (∥ c)", "relative_intensity": 68, "raman_active": false, "kinetic_energy": "O 83%, Ge 15%", "motion": "bends GeO₄ groups"}, {"frequency_cm-1": 471, "symmetry": "Ag", "relative_intensity": null, "raman_active": true, "kinetic_energy": "O 84%, Ge 15%", "motion": "bends GeO₄ groups"}, {"frequency_cm-1": 521, "symmetry": "B3u (∥ a)", "relative_intensity": 25, "raman_active": false, "kinetic_energy": "O 87%", "motion": "bends GeO₄ groups"}, {"frequency_cm-1": 547, "symmetry": "B2g", "relative_intensity": null, "raman_active": true, "kinetic_energy": "O 87%", "motion": "bends GeO₄ groups"}, {"frequency_cm-1": 648, "symmetry": "Au", "relative_intensity": null, "raman_active": false, "kinetic_energy": "O 84%, Ge 15%", "motion": "stretches Ge–O antisymmetrically"}, {"frequency_cm-1": 649, "symmetry": "B2u (∥ b)", "relative_intensity": 100, "raman_active": false, "kinetic_energy": "O 87%", "motion": "stretches Ge–O antisymmetrically"}, {"frequency_cm-1": 649, "symmetry": "B3g", "relative_intensity": null, "raman_active": true, "kinetic_energy": "O 86%", "motion": "stretches Ge–O antisymmetrically"}, {"frequency_cm-1": 650, "symmetry": "B1g", "relative_intensity": null, "raman_active": true, "kinetic_energy": "O 84%, Ge 16%", "motion": "stretches Ge–O antisymmetrically"}, {"frequency_cm-1": 710, "symmetry": "Ag", "relative_intensity": null, "raman_active": true, "kinetic_energy": "O 86%", "motion": "stretches Ge–O antisymmetrically"}, {"frequency_cm-1": 714, "symmetry": "B2g", "relative_intensity": null, "raman_active": true, "kinetic_energy": "O 85%, Ge 15%", "motion": "stretches Ge–O antisymmetrically"}, {"frequency_cm-1": 733, "symmetry": "B3u (∥ a)", "relative_intensity": 69, "raman_active": false, "kinetic_energy": "O 91%", "motion": "stretches Ge–O"}, {"frequency_cm-1": 733, "symmetry": "B1u (∥ c)", "relative_intensity": 15, "raman_active": false, "kinetic_energy": "O 90%", "motion": "stretches Ge–O"}, {"frequency_cm-1": 765, "symmetry": "Ag", "relative_intensity": null, "raman_active": true, "kinetic_energy": "O 85%", "motion": "stretches Ge–O antisymmetrically"}, {"frequency_cm-1": 772, "symmetry": "B3u (∥ a)", "relative_intensity": 48, "raman_active": false, "kinetic_energy": "O 85%", "motion": "stretches Ge–O antisymmetrically"}, {"frequency_cm-1": 781, "symmetry": "B1u (∥ c)", "relative_intensity": 59, "raman_active": false, "kinetic_energy": "O 92%", "motion": "stretches Ge–O"}, {"frequency_cm-1": 783, "symmetry": "B2g", "relative_intensity": null, "raman_active": true, "kinetic_energy": "O 98%", "motion": "stretches Ge–O symmetrically"}, {"frequency_cm-1": 792, "symmetry": "Ag", "relative_intensity": null, "raman_active": true, "kinetic_energy": "O 96%", "motion": "stretches Ge–O"}, {"frequency_cm-1": 795, "symmetry": "B3u (∥ a)", "relative_intensity": 7, "raman_active": false, "kinetic_energy": "O 93%", "motion": "stretches Ge–O"}, {"frequency_cm-1": 805, "symmetry": "B2g", "relative_intensity": null, "raman_active": true, "kinetic_energy": "O 85%", "motion": "stretches Ge–O antisymmetrically"}, {"frequency_cm-1": 845, "symmetry": "B1u (∥ c)", "relative_intensity": 8, "raman_active": false, "kinetic_energy": "O 84%, Ge 16%", "motion": "stretches Ge–O antisymmetrically"}]}, "structure": {"cell": {"a": 11.248, "b": 6.337, "c": 5.233}, "sites": [["Na", "4a", 0, 0, 0], ["Lu", "4c", 0.2233, 0.25, 0.4957], ["Ge", "4c", 0.4023, 0.25, 0.0531], ["O", "4c", 0.047, 0.25, 0.3278], ["O", "4c", 0.3891, 0.25, 0.7245], ["O", "8d", 0.1753, 0.5401, 0.7092]], "relaxed_in": "r²SCAN", "starting_structure": "a calculated one from the Materials Project"}, "ground_state": {"method": "r²SCAN", "program": "dft", "energy_above_hull_meV_per_atom": 0, "magnetic_order": "none"}, "notes_on_the_results": {"notes": ["The Born charges, as means over directions and each element's atoms, are 1.06 for Na, 3.68 for Lu, 3.09 for Ge and −1.96 for O. A line's dipole needn't follow from the mean Born charges, since their principal values run from −3.07 to −1.24 for O."]}, "run_times": {"this_property": ["r²SCAN DFPT Γ-point phonons, permittivity and Born charges with their ground state (28 atoms, 24 k-points, further k-points of its own for the field's response): 2.4 min on 16 vCPUs (Intel Xeon)."]}}